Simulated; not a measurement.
{"series": "Ions by the loss of I from MF3I, in the gas", "what_changes": "the central atom, M", "about": "These values are gathered from the members' own records, and the series may have further members that aren't given here. A pair of members is compared in the methods that have both. The methods disagree on it if two put it in opposite orders, each by more than any stated margin, and it's otherwise too close to tell if one is within that margin. Signs are counted likewise. A percentage is null where the mean size is within the margin. Agreement between methods doesn't show that they're right.", "quantities": [{"quantity": "the threshold at 0 K of dissociative attachment, with the electron on what is lost, in eV", "methods_and_checks": ["A threshold is the least energy that an electron has to bring for the parts at rest, with no barrier or resonance calculated, and a negative one means that the step gives out energy. Single points in PySCF, in a triple-zeta basis with diffuse functions (quadruple zeta for CCSD(T)), on ωB97X-D3(BJ) structures, with a shared spin–orbit shift and, unless the value is vertical, zero-point energy. A member may never have been made. Each ion has the lowest form that any start reached. Other isomers weren't searched for, and may lie lower. Thresholds of attachment aren't checked against measurements."], "members": [{"member": "e⁻ + CF3I → CF3 + I⁻", "ωB97M-V": -0.66, "PBE0-D3(BJ)": -0.75, "r²SCAN-D4": -0.82, "B2GP-PLYP-D3(BJ)": -0.75, "CCSD(T)": -0.7}, {"member": "e⁻ + SiF3I → SiF3 + I⁻", "ωB97M-V": 0.46, "PBE0-D3(BJ)": 0.37, "r²SCAN-D4": 0.3, "B2GP-PLYP-D3(BJ)": 0.43, "CCSD(T)": 0.42}, {"member": "e⁻ + GeF3I → GeF3 + I⁻", "ωB97M-V": -0.3, "PBE0-D3(BJ)": -0.24, "r²SCAN-D4": -0.32, "B2GP-PLYP-D3(BJ)": -0.15, "CCSD(T)": -0.16}, {"member": "e⁻ + SnF3I → SnF3 + I⁻", "ωB97M-V": -0.54, "PBE0-D3(BJ)": -0.5, "r²SCAN-D4": -0.59, "B2GP-PLYP-D3(BJ)": -0.4, "CCSD(T)": -0.41}], "agreement": {"margin": 0.05, "all methods": {"on_each_member's_sign": {"agree": 4, "disagree": 0}, "on_each_pair's_order": {"agree": 6, "disagree": 0}}, "PBE0-D3(BJ) against ωB97M-V": {"on_each_member's_sign": {"agree": 4, "disagree": 0}, "on_each_pair's_order": {"agree": 6, "disagree": 0}, "mean_difference": -0.02, "mean_absolute_difference_as_percent_of_the_mean_size": 14.3, "mean_absolute_difference_in_changes_between_members_as_percent_of_their_mean_size": 16.1}, "r²SCAN-D4 against ωB97M-V": {"on_each_member's_sign": {"agree": 4, "disagree": 0}, "on_each_pair's_order": {"agree": 6, "disagree": 0}, "mean_difference": -0.0975, "mean_absolute_difference_as_percent_of_the_mean_size": 19.9, "mean_absolute_difference_in_changes_between_members_as_percent_of_their_mean_size": 14.7}, "B2GP-PLYP-D3(BJ) against ωB97M-V": {"on_each_member's_sign": {"agree": 4, "disagree": 0}, "on_each_pair's_order": {"agree": 6, "disagree": 0}, "mean_difference": 0.0425, "mean_absolute_difference_as_percent_of_the_mean_size": 20.9, "mean_absolute_difference_in_changes_between_members_as_percent_of_their_mean_size": 24.7}, "CCSD(T) against ωB97M-V": {"on_each_member's_sign": {"agree": 4, "disagree": 0}, "on_each_pair's_order": {"agree": 6, "disagree": 0}, "mean_difference": 0.0475, "mean_absolute_difference_as_percent_of_the_mean_size": 17.9, "mean_absolute_difference_in_changes_between_members_as_percent_of_their_mean_size": 19.7}}}, {"quantity": "the threshold at 0 K of dissociative ionisation, in eV", "methods_and_checks": ["A threshold is the least energy that an electron has to bring for the parts at rest, with no barrier or resonance calculated, and a negative one means that the step gives out energy. Single points in PySCF, in a triple-zeta basis with diffuse functions (quadruple zeta for CCSD(T)), on ωB97X-D3(BJ) structures, with a shared spin–orbit shift and, unless the value is vertical, zero-point energy. A member may never have been made. Each ion has the lowest form that any start reached. Other isomers weren't searched for, and may lie lower. The check that follows covers only the members that are marked as within it. On 16 measured thresholds of dissociative ionisation (of halomethanes, three hydrides and three carbonyls), ωB97M-V is off by a mean of 0.25 eV (2.1%), which passes the limit of 3% that was set beforehand, as do its trends."], "members": [{"member": "e⁻ + CF3I → CF3⁺ + I + 2 e⁻", "note": "It's within the check.", "ωB97M-V": 11.18, "PBE0-D3(BJ)": 11.3, "r²SCAN-D4": 11.3, "B2GP-PLYP-D3(BJ)": 11.24, "CCSD(T)": 11.28}, {"member": "e⁻ + SiF3I → SiF3⁺ + I + 2 e⁻", "ωB97M-V": 12.39, "PBE0-D3(BJ)": 12.58, "r²SCAN-D4": 12.54, "B2GP-PLYP-D3(BJ)": 12.45, "CCSD(T)": 12.44}, {"member": "e⁻ + GeF3I → GeF3⁺ + I + 2 e⁻", "ωB97M-V": 12.74, "PBE0-D3(BJ)": 12.88, "r²SCAN-D4": 12.89, "B2GP-PLYP-D3(BJ)": 12.85, "CCSD(T)": 12.81}, {"member": "e⁻ + SnF3I → SnF3⁺ + I + 2 e⁻", "ωB97M-V": 12.53, "PBE0-D3(BJ)": 12.63, "r²SCAN-D4": 12.62, "B2GP-PLYP-D3(BJ)": 12.68, "CCSD(T)": 12.62}], "agreement": {"margin": 0.05, "all methods": {"on_each_member's_sign": {"agree": 4, "disagree": 0}, "on_each_pair's_order": {"agree": 5, "disagree": 0, "too_close_to_tell": 1}}, "PBE0-D3(BJ) against ωB97M-V": {"on_each_member's_sign": {"agree": 4, "disagree": 0}, "on_each_pair's_order": {"agree": 5, "disagree": 0, "too_close_to_tell": 1}, "mean_difference": 0.138, "mean_absolute_difference_as_percent_of_the_mean_size": 1.1, "mean_absolute_difference_in_changes_between_members_as_percent_of_their_mean_size": 6.0}, "r²SCAN-D4 against ωB97M-V": {"on_each_member's_sign": {"agree": 4, "disagree": 0}, "on_each_pair's_order": {"agree": 6, "disagree": 0}, "mean_difference": 0.127, "mean_absolute_difference_as_percent_of_the_mean_size": 1.0, "mean_absolute_difference_in_changes_between_members_as_percent_of_their_mean_size": 4.4}, "B2GP-PLYP-D3(BJ) against ωB97M-V": {"on_each_member's_sign": {"agree": 4, "disagree": 0}, "on_each_pair's_order": {"agree": 6, "disagree": 0}, "mean_difference": 0.095, "mean_absolute_difference_as_percent_of_the_mean_size": 0.8, "mean_absolute_difference_in_changes_between_members_as_percent_of_their_mean_size": 6.6}, "CCSD(T) against ωB97M-V": {"on_each_member's_sign": {"agree": 4, "disagree": 0}, "on_each_pair's_order": {"agree": 6, "disagree": 0}, "mean_difference": 0.0775, "mean_absolute_difference_as_percent_of_the_mean_size": 0.6, "mean_absolute_difference_in_changes_between_members_as_percent_of_their_mean_size": 3.5}}}, {"quantity": "the threshold at 0 K of dissociative attachment, with the electron on what remains, in eV", "methods_and_checks": ["A threshold is the least energy that an electron has to bring for the parts at rest, with no barrier or resonance calculated, and a negative one means that the step gives out energy. Single points in PySCF, in a triple-zeta basis with diffuse functions (quadruple zeta for CCSD(T)), on ωB97X-D3(BJ) structures, with a shared spin–orbit shift and, unless the value is vertical, zero-point energy. A member may never have been made. Each ion has the lowest form that any start reached. Other isomers weren't searched for, and may lie lower. Thresholds of attachment aren't checked against measurements."], "members": [{"member": "e⁻ + CF3I → CF3⁻ + I", "ωB97M-V": 0.43, "PBE0-D3(BJ)": 0.72, "r²SCAN-D4": 0.68, "B2GP-PLYP-D3(BJ)": 0.51, "CCSD(T)": 0.48}, {"member": "e⁻ + SiF3I → SiF3⁻ + I", "ωB97M-V": 0.84, "PBE0-D3(BJ)": 1.05, "r²SCAN-D4": 1.14, "B2GP-PLYP-D3(BJ)": 1.03, "CCSD(T)": 0.98}, {"member": "e⁻ + GeF3I → GeF3⁻ + I", "ωB97M-V": -1.19, "PBE0-D3(BJ)": -0.93, "r²SCAN-D4": -0.92, "B2GP-PLYP-D3(BJ)": -0.97, "CCSD(T)": -0.99}, {"member": "e⁻ + SnF3I → SnF3⁻ + I", "ωB97M-V": -1.75, "PBE0-D3(BJ)": -1.56, "r²SCAN-D4": -1.56, "B2GP-PLYP-D3(BJ)": -1.67, "CCSD(T)": -1.66}], "agreement": {"margin": 0.05, "all methods": {"on_each_member's_sign": {"agree": 4, "disagree": 0}, "on_each_pair's_order": {"agree": 6, "disagree": 0}}, "PBE0-D3(BJ) against ωB97M-V": {"on_each_member's_sign": {"agree": 4, "disagree": 0}, "on_each_pair's_order": {"agree": 6, "disagree": 0}, "mean_difference": 0.237, "mean_absolute_difference_as_percent_of_the_mean_size": 22.6, "mean_absolute_difference_in_changes_between_members_as_percent_of_their_mean_size": 3.7}, "r²SCAN-D4 against ωB97M-V": {"on_each_member's_sign": {"agree": 4, "disagree": 0}, "on_each_pair's_order": {"agree": 6, "disagree": 0}, "mean_difference": 0.252, "mean_absolute_difference_as_percent_of_the_mean_size": 24.0, "mean_absolute_difference_in_changes_between_members_as_percent_of_their_mean_size": 3.7}, "B2GP-PLYP-D3(BJ) against ωB97M-V": {"on_each_member's_sign": {"agree": 4, "disagree": 0}, "on_each_pair's_order": {"agree": 6, "disagree": 0}, "mean_difference": 0.143, "mean_absolute_difference_as_percent_of_the_mean_size": 13.5, "mean_absolute_difference_in_changes_between_members_as_percent_of_their_mean_size": 5.6}, "CCSD(T) against ωB97M-V": {"on_each_member's_sign": {"agree": 4, "disagree": 0}, "on_each_pair's_order": {"agree": 6, "disagree": 0}, "mean_difference": 0.12, "mean_absolute_difference_as_percent_of_the_mean_size": 11.4, "mean_absolute_difference_in_changes_between_members_as_percent_of_their_mean_size": 5.3}}}]}